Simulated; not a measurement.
{"formula": "MgZn7O8", "space_group": "P3m1", "property": "large polarons", "method": {"name": "r²SCAN, by Fröhlich's model and Feynman's solution of it, from the band masses, the Born charges and the vibrations at Γ", "program": "dft", "known_error": "In our tests on six simple semiconductors and halides, the electrons' coupling lay within 20% of the value that follows from measurements in five (listed by Devreese, arXiv:cond-mat/0004497) and was half of it in CuCl (whose measured phonon we took from memory), and holes, edges of d or f bands and compounds of Pb, Bi or Po weren't tested."}, "notes": ["Masses are in electron masses, at the polar phonons' energy from each band edge, and α is the Fröhlich coupling. The model leaves out short-range forces, which can trap a carrier whatever its α.", "The remaining notes are on the crystal's structure and ground state.", "The gap of an oxide of Zn, Cd, In or tetravalent Sn in r²SCAN is often half the real one."], "structure": {"cell": {"a": 6.479, "c": 5.198}, "sites": [["Mg", "1a", 0, 0, 0], ["Zn", "1b", "1/3", "2/3", 0.4987], ["Zn", "3d", 0.5007, 0.4993, 0.9979], ["Zn", "3d", 0.8332, 0.1668, 0.5005], ["O", "1a", 0, 0, 0.3794], ["O", "1b", "1/3", "2/3", 0.8801], ["O", "3d", 0.5001, 0.4999, 0.3797], ["O", "3d", 0.8342, 0.1658, 0.881]], "relaxed_in": "r²SCAN", "starting_structure": "a calculated one from the Materials Project"}, "values": {"electron_frohlich_coupling": 0.854, "electron_polaron_binding_meV": 62, "electron_polaron_mass_m_e": 0.28, "hole_frohlich_coupling": 2.27, "hole_polaron_binding_meV": 166, "hole_polaron_mass_m_e": 3.5, "mean_longitudinal_polar_phonon_meV": 71}, "ground_state": {"method": "r²SCAN", "program": "dft", "energy_above_hull_meV_per_atom": 12, "magnetic_order": "none"}, "notes_on_the_results": {"notes": ["ε∞ is 4.06 and ε₀ is 8.49, and 1/ε∞ − 1/ε₀, as a mean over directions, is 0.129. The longitudinal polar modes that screen most lie between 63 and 75 meV.", "Electrons: the conductivity mass is 0.24, and α uses ⟨√m⟩² = 0.23. Summed over the polar modes, α is 0.85, and with a mean phonon of 71 meV the length √(ħ/2mω) is 15.2 Å. The polaron is bound by 61.5 meV, and its mass is 0.28.", "Holes: the conductivity mass is 2.1, and α uses ⟨√m⟩² = 1.6, over 2 bands. Summed over the polar modes, α is 2.27, and with a mean phonon of 71 meV the length √(ħ/2mω) is 5.8 Å. The polaron is bound by 166 meV, and its mass is 3.5. With the band's anisotropy, the coupling adds to the polaron's mass, to first order, as α = 2.55 would in a round band. The bands' mixing, which is left out, would make the polaron heavier. By direction and band, the masses run from about 0.29 to 3.3 or more, so one mass stands for them only roughly. So heavy a carrier, with so short a length, may really be a small polaron, which this model doesn't describe.", "Each band within 0.12 eV of an edge is calculated out to 0.4 Å⁻¹ from it, and interpolated smoothly between the calculated directions. The conductivity mass is from the carriers' mean squared speed in those bands, by Boltzmann's weights. Their kT is set to two fifths of the phonons' energy, so that a parabolic band's current would be carried at that energy.", "For the coupling and the range of masses, a band is taken as a parabola in each direction, which understates α and the polaron's mass where it flattens further out. Where it doesn't reach the phonons' energy, the parabola is fitted where it comes nearest to that, and is rough. In the coupling, a split-off band counts by its Boltzmann factor at 300 K, or is left out if it's over 0.04 eV away and flat in some direction. A polaron's mass is the conductivity mass times the factor that Feynman's whole solution gives for the ellipsoid that best fits its band."]}, "run_times": {"this_property": ["r²SCAN DFPT Γ-point phonons, permittivity and Born charges with their ground state (16 atoms, 150 k-points, 10×10×10 k-mesh for the field's response in a reduced basis): 14 min on 16 vCPUs (Intel Xeon).", "r²SCAN single point with band energies (16 atoms, 60 k-points, bands at 56 k-points): 20 s on 4 vCPUs (AMD EPYC).", "Together these used 3.7 vCPU-hours."]}}